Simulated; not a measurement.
{"formula": "Cu3AuIn", "space_group": "Imma", "property": "plasma frequency and Fermi velocity", "method": {"name": "r²SCAN", "program": "The DFT code and BoltzTraP2 26.3.1", "known_error": "In our tests on 28 metals, its plasma frequencies missed the measured ones by 13% in the median and were mostly too high, most of all in the magnets Fe and FeSn, at 1.7 and 2.6 times the measured."}, "notes": ["BoltzTraP2 interpolated the bands from 5117 irreducible k-points. The sums over the Fermi surface are at 300 K, without spin–orbit coupling. The plasma frequency is Drude's, unscreened. All electrons are taken to have one mean free path λ, which isn't calculated. Correlations that make electrons heavier are left out."], "values": {"plasma_frequency_eV": 7.05, "rms_fermi_velocity_1e5_m_per_s": 10.2, "resistivity_times_mean_free_path_1e-16_ohm_m2": 10.6, "lowest_plasma_frequency_eV": 6.49, "highest_plasma_frequency_eV": 7.37, "resistivity_times_mean_free_path_along_best_axis_1e-16_ohm_m2": 9.76, "resistivity_times_mean_free_path_along_worst_axis_1e-16_ohm_m2": 12.4}, "structure": {"cell": {"a": 4.084, "b": 5.59, "c": 12.84}, "sites": [["Cu", "4a", 0, 0, 0], ["Cu", "8h", 0, 0.0176, 0.1966], ["Au", "4e", 0, 0.25, 0.3921], ["In", "4e", 0, 0.25, 0.6154]], "relaxed_in": "r²SCAN", "starting_structure": "a calculated one from the Alexandria database"}, "ground_state": {"method": "r²SCAN", "program": "dft", "energy_above_hull_meV_per_atom": 74, "magnetic_order": "none"}, "notes_on_the_results": {"notes": ["The plasma frequency is 7.37 eV along a, 7.26 along b and 6.49 along c, with a root mean square of 7.05. On their own k-mesh, these sums have 0.27 states per eV and atom at the Fermi level.", "The resistivity times λ is 9.76 × 10⁻¹⁶ Ω m² along a, 9.91 along b and 12.4 along c, with a harmonic mean of 10.6.", "The remaining notes are on the crystal's structure and ground state.", "The crystal's relaxation began in space group C2/m with 10 atoms in the primitive cell, and ended within 0.03 Å of the higher symmetry of space group Imma."]}, "run_times": {"this_property": ["r²SCAN single point with band energies (10 atoms, 320 k-points, bands at 93 k-points): 46 s on 4 vCPUs (Intel Xeon).", "r²SCAN single point with band energies, 14 runs (10 atoms, 320 k-points): from 16 s (bands at 249 k-points) to 47 s (bands at 598 k-points) on 16 vCPUs, summing to 7.6 min.", "BoltzTraP2, band interpolation and Boltzmann transport, 4 runs (10 atoms): from 12 s (6 bands, 249 irreducible k-points) to 23 s (6 bands, 1,734 irreducible k-points) on 4 vCPUs (AMD EPYC), summing to 68 s.", "BoltzTraP2, band interpolation and Boltzmann transport (10 atoms, 6 bands, 5,117 irreducible k-points): 82 s on 32 vCPUs (Intel Xeon).", "Together these used 2.9 vCPU-hours."]}}